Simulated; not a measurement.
{"material": "amorphous Mg₄₅Ca₃₆Zr₁₉", "nominal_atomic_percent": {"Ca": 36.0, "Mg": 45.0, "Zr": 19.0}, "how_its_cells_were_made": "The learned potential PET-MAD-S 1.6 cooled 6 melts of about 100 atoms (starting temperature 1900 to 2000 K) at 20 to 22 K/ps, with its pressure corrected to DFT's, to 45% of their starting temperature, and then to 300 K in a few ps. VASP, in r²SCAN at one k-point, without spin, then relaxed each glass's atoms and volume at 0 K. So fast a quench leaves more disorder than a real glass has, and the composition may really crystallise or unmix.", "caution": "Some of these results are doubtful; see the notes after them.", "cell": "Number 1 of 6. One cell's values scatter about the glass's.", "atoms_in_the_cell": {"Ca": 36, "Mg": 45, "Zr": 19}, "structure": {"method": "A learned potential's quench, relaxed in r²SCAN by VASP.", "cubic_cell_side_angstrom": 14.405, "positions_angstrom": {"Ca": [[9.96, 9.96, 6.53], [10.0, 6.99, 1.86], [3.73, 0.78, 4.25], [13.28, 7.66, 7.89], [1.04, 1.2, 7.46], [9.17, 13.28, 6.53], [7.18, 13.18, 9.73], [0.72, 3.56, 4.51], [8.27, 5.88, 11.48], [12.01, 4.45, 6.61], [6.18, 10.72, 6.77], [1.0, 12.9, 4.84], [7.05, 8.4, 14.03], [2.24, 10.05, 6.84], [8.0, 9.49, 10.31], [4.28, 3.67, 6.89], [8.55, 4.17, 0.29], [11.08, 3.65, 3.11], [4.31, 7.33, 5.06], [0.8, 0.52, 11.68], [7.18, 2.13, 3.21], [9.99, 1.13, 9.37], [8.23, 5.68, 5.2], [4.18, 10.93, 10.26], [13.13, 11.55, 7.55], [5.92, 5.86, 2.16], [2.86, 7.03, 8.87], [13.01, 3.21, 10.01], [6.54, 6.71, 8.27], [7.13, 1.43, 12.58], [13.28, 0.67, 2.86], [7.47, 8.98, 3.7], [11.08, 14.16, 12.5], [1.94, 1.24, 0.91], [8.94, 2.38, 6.25], [4.12, 0.75, 9.74]], "Mg": [[1.43, 12.68, 9.28], [7.03, 2.59, 9.06], [0.15, 6.17, 10.77], [10.38, 12.13, 9.5], [13.49, 9.37, 4.81], [11.52, 6.28, 10.68], [3.81, 13.54, 12.93], [4.2, 9.22, 2.22], [10.12, 1.35, 0.81], [8.12, 13.62, 1.11], [0.75, 6.5, 13.95], [2.04, 3.4, 10.01], [5.01, 13.92, 1.35], [9.9, 7.13, 8.14], [6.11, 0.57, 6.81], [1.69, 9.56, 3.52], [10.02, 11.15, 12.34], [12.17, 5.5, 13.63], [6.24, 11.27, 1.63], [13.96, 13.44, 14.32], [9.63, 4.33, 8.95], [11.02, 7.43, 5.05], [11.47, 9.35, 10.17], [0.54, 9.83, 9.79], [10.42, 3.2, 12.13], [9.96, 0.25, 3.65], [14.16, 4.39, 1.47], [1.15, 6.89, 5.59], [5.06, 4.4, 10.32], [6.85, 11.93, 12.98], [4.12, 11.63, 4.08], [3.69, 4.06, 3.51], [10.7, 8.27, 13.24], [12.78, 2.19, 14.16], [9.18, 10.58, 0.66], [12.93, 14.23, 9.31], [5.17, 2.52, 0.81], [3.75, 13.09, 7.1], [12.17, 0.73, 6.22], [0.59, 3.7, 12.88], [13.07, 11.79, 11.18], [0.77, 4.73, 7.72], [13.29, 6.26, 3.79], [6.69, 13.31, 4.16], [3.66, 2.52, 12.59]], "Zr": [[2.39, 12.14, 1.22], [4.97, 7.6, 11.57], [13.28, 8.11, 1.34], [5.47, 5.06, 13.33], [2.92, 5.56, 12.05], [11.19, 12.76, 1.44], [2.89, 4.56, 0.62], [13.72, 8.7, 12.4], [1.3, 9.41, 0.43], [1.35, 11.42, 12.64], [11.36, 9.85, 2.7], [1.8, 6.63, 2.46], [3.77, 7.28, 0.0], [11.87, 12.22, 4.38], [9.15, 11.68, 3.47], [2.32, 8.64, 11.93], [4.02, 10.41, 13.7], [13.9, 11.41, 2.28], [12.71, 10.66, 14.1]]}}, "density": {"method": "The volume that VASP's r²SCAN gave after the learned potential's quench.", "known_error": "Against 31 measured amorphous metals it was 3% high on average, and its root-mean-square error in a change was 9%.", "g_per_cm3": 2.37}, "resistivity": {"method": "Calculated by the Kubo–Greenwood formula, in r²SCAN without spin, by our plane-wave PAW DFT code, at 500 eV on a shifted 3×3×3 mesh. The formula's delta function is broadened to a half-width of 0.1 eV at 1/e of its height. The conductivity is averaged over the axes. The structure is VASP's relaxed one, with no thermal motion, so the temperature enters only by the Fermi function. Spin–orbit coupling, localisation beyond the cell, and a real sample's impurities, voids and surfaces are left out.", "known_error": "It narrowly missed our bar on 93 measured amorphous metals with under 40% of Mn, Fe and Co. It was about 10% low on average, and the root-mean-square error of the logarithm was 26% (32% among films), against 53% for one constant. By a split made afterwards, the 71 that are based on transition metals give 21% against 28%, with 83% of clearly different pairs in the right order, where our bar is 85%. All ten that measure over 300 µΩ cm came out at 0.4 to 0.7 of that. Only one of the 93 held nitrogen, and none was a boride or phosphide of an early transition metal.", "cautions": ["Some of these results are doubtful; see the notes after them."], "at_300_k_microohm_cm": 128.0, "at_other_broadenings_microohm_cm": {"0.05 eV": 131.0, "0.2 eV": 132.0, "0.4 eV": 136.0}, "notes_on_the_results": {"cautions": ["In this cell, the program found no broadening at which the conductivity is level at 300 K.", "Among the checked alloys that were calculated at 100 to 200 µΩ cm, one constant did as well as this method (22%), so a small difference from another such alloy may not be real."]}}, "density_of_states": {"method": "Our sums over the same levels, in r²SCAN without spin, by our plane-wave PAW DFT code, each broadened by exp(−x²/s²) with s = 0.15 eV, and counting both spins.", "known_error": "It wasn't checked against measurements. A measured Sommerfeld coefficient is larger than the bare one, by the electrons' coupling to vibrations and spins.", "at_the_fermi_level_per_ev_and_atom": 0.85}, "notes_on_the_results": {"caution": ["Some or all of this alloy's cells have partly unmixed, into domains about as wide as a cell. So the values can depend on the cell's size, and needn't be a uniform glass's."]}, "run_times": ["r²SCAN ground state and Kubo–Greenwood sums in our DFT code (100 atoms): 433 s on 16 vCPUs (AMD EPYC)."]}